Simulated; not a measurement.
{"formula": "Sc8RuBi2", "space_group": "Immm", "property": "magnetic ground state among collinear orders", "method": {"name": "r²SCAN", "program": "dft", "known_error": "On metals with no moment on V to Ni or in an f shell in our tests, it told rightly whether a magnet has a net moment or is an antiferromagnet in 4 of 7, gave moments to 7 of 18 that have no magnetic order, and made weak magnets' moments several times too large. Its competing phases and elements may have used any of our builds. Put on one zero, their energies agreed within 0.13 meV per atom in nine of ten, but about one magnetic run in fifty ended in another state."}, "notes": ["The moments are spins alone, and a site's is that within a sphere whose radius is about 0.4 of its atom's shortest bond.", "A label such as Sc2 counts that element's sites, in the structure's order.", "The values with spin–orbit coupling rest on a further run, with no atom moved and the spins started along c. All the others leave it out."], "caution": "Some of these results are doubtful; see the notes after them.", "structure": {"cell": {"a": 5.132, "b": 6.668, "c": 14.69}, "sites": [["Sc", "4g", 0, 0.2447, 0], ["Sc", "4i", 0, 0, 0.1805], ["Sc", "8l", 0, 0.2358, 0.3776], ["Ru", "2b", 0, 0.5, 0.5], ["Bi", "4j", 0.5, 0, 0.3125]], "relaxed_in": "r²SCAN", "starting_structure": "a calculated one from the Alexandria database"}, "values": {"magnetic_order": "antiferromagnetic", "kind_of_order_is_decided_in_this_method": true, "net_moment_μB_per_formula_unit": 0.0, "site_moments_μB": {"Sc2": [0.53, -0.53], "Sc3": [0.08, -0.08]}, "with_spin_orbit": {"sizes_of_spin_moments_μB": {"Sc": {"from": 0.0, "to": 0.53}}}, "without_it_on_the_same_k_points": {"sizes_of_spin_moments_μB": {"Sc": {"from": 0.0, "to": 0.51}}}, "list_of_orders": [{"order": "the ground state's order (spins opposed in half of the Sc2–Sc2 pairs at 4.66 Å, all at 5.35 Å and none at 6.67 Å)", "energy_meV_per_magnetic_atom": -11.1}, {"order": "spins opposed in half of the Sc2–Sc2 pairs at 4.66 Å, none at 5.35 Å and all at 6.67 Å", "energy_meV_per_magnetic_atom": -10.0}, {"order": "spins opposed in half of the Sc2–Sc2 pairs at 4.66 Å, none at 5.35 Å and none at 6.67 Å (0.4 μB on Sc)", "energy_meV_per_magnetic_atom": -7.4}, {"order": "spins opposed in half of the Sc2–Sc2 pairs at 4.66 Å, all at 5.35 Å and all at 6.67 Å (0.3 μB on Sc)", "energy_meV_per_magnetic_atom": -5.2}, {"order": "no moments", "energy_meV_per_magnetic_atom": 0}]}, "ground_state": {"method": "r²SCAN", "program": "dft", "energy_above_hull_meV_per_atom": 117}, "notes_on_the_results": {"notes": ["By their coarse meshes of k-points, the list's energies can be several meV off.", "Spins are opposed in half of the Sc2–Sc2 pairs at 4.68 Å and in all at 5.13 Å. The spins form (101) layers 1.8 to 3.1 Å apart, two up and two down. Only some starts reach its moments, and DFT often gives such a metal moments that the real one lacks, so this one's may not be real.", "This is the lowest state found from 13 collinear starts. The list's distances and energies, per magnetic atom, are from rougher runs with fewer k-points, on the structure relaxed from parallel spins. With the two compared states relaxed and with the full k-points, this state lies 12.7 meV per magnetic atom below the state without moments. The atoms that count as magnetic here are 1/4 of the Sc.", "In its magnetic order, a distortion shifts atoms by up to 0.01 Å, which is averaged out in the structure that is given."]}}